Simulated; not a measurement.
{"formula": "MgNi3(P2O7)2", "space_group": "P2_1/c", "property": "altermagnetism and spin splitting", "method": {"name": "r²SCAN+U (U = 2.4 eV on Ni)", "program": "dft", "known_error": "Its classing of a given order agreed with a second analysis for all 137 antiferromagnets in our tests, and r²SCAN overstated the largest splitting by 40% in the one metal that we set against photoemission (Yang et al., arXiv:2405.12575)."}, "notes": ["These values belong to the calculated collinear order, which may well not be the real one, and another order would have others.", "The remaining notes are on the crystal's structure and ground state.", "In our tests on oxides of divalent Mn or Ni, the gap in r²SCAN with a U was mostly too narrow, by up to 1.8 eV.", "r²SCAN+U can choose the wrong magnetic order, or give one to a crystal that really has none."], "values": {"is_altermagnet": true, "largest_spin_moment_within_a_sphere_μB": 1.73, "wave_type": "d", "mean_splitting_in_the_top_1_eV_of_filled_states_eV": 0.016, "mean_splitting_in_the_bottom_1_eV_of_empty_states_eV": 0.003, "largest_splitting_in_those_filled_states_eV": 0.094, "is_clearly_below_other_sorts_of_order": false, "best_other_order_less_best_altermagnet_meV_per_magnetic_atom": 0.4}, "structure": {"cell": {"a": 7.181, "b": 7.33, "c": 9.533, "beta": 113.33}, "sites": [["Mg", "2a", 0, 0, 0], ["Ni", "2b", 0.5, 0, 0], ["Ni", "4e", 0.3191, 0.1295, 0.4798], ["P", "4e", 0.086, 0.0914, 0.6981], ["P", "4e", 0.3655, 0.7029, 0.1855], ["O", "4e", 0.1213, 0.2366, 0.5979], ["O", "4e", 0.1281, 0.5489, 0.8238], ["O", "4e", 0.1597, 0.5989, 0.1565], ["O", "4e", 0.218, 0.1235, 0.8698], ["O", "4e", 0.3026, 0.618, 0.5992], ["O", "4e", 0.4767, 0.5815, 0.1148], ["O", "4e", 0.4717, 0.7123, 0.3587]], "relaxed_in": "r²SCAN+U (U = 2.4 eV on Ni)", "starting_structure": "a calculated one from the Materials Project"}, "ground_state": {"method": "r²SCAN+U", "program": "dft", "energy_above_hull_meV_per_atom": 40, "magnetic_order": "antiferromagnetic"}, "notes_on_the_results": {"notes": ["In the calculated order, spins are parallel out to 3.12 Å, and opposed in all of the Ni1–Ni2 pairs at 4.70 Å and in none at 4.78 Å. An element's sites are numbered as they come in the structure. The real crystal's pattern can be another.", "It is an altermagnet, of d-wave type. No translation or inversion takes one spin's atoms to the other's, but a twofold screw rotation does. So the two spins' bands are split, with a sign that changes across two surfaces through Γ. Of the orders that were searched, the best that isn't an altermagnet lies within 0.5 meV per Ni of it, which is too close to rank. That compares the best order of each sort on the structure and k-points of the search's rougher runs, and so leaves out what each gains by relaxing. An order that alternates from cell to cell is no altermagnet. For each of the 7 distinct ways to double the cell, the one that is most like this order was also run, with no atom moved from this order's own relaxed structure. The lowest of those, which alternates across the (1 0 −1) planes, lies 0.7 meV per Ni higher. The energy that is given for the best other order counts the lowest of the doubled cells too.", "The splittings leave out spin–orbit coupling, and are between each band and the same band of the other spin at its k-point. A mean splitting is over a mesh of 251 k-points that is skewed to keep off the planes where symmetry allows no splitting. The largest splitting found in the top 1 eV of the filled states is 0.094 eV, between −1.00 and −0.90 eV from the valence top, at a point near k = (0.41, 0.2, −0.27). Bands are paired in order of energy, which understates a splitting where they cross. Here k is in the reciprocal axes of the conventional cell."]}, "run_times": {"this_property": ["r²SCAN+U single point with band energies (44 atoms, 90 k-points, bands at 125 k-points, spin-polarised): 2.1 min on 16 vCPUs (AMD EPYC).", "r²SCAN+U single point, 8 runs (spin-polarised): from 45 s to 97 s (both of those: 88 atoms, 24 k-points) on 16 vCPUs, summing to 9.1 min.", "Together these used 3.0 vCPU-hours."]}}